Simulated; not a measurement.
{"formula": "BaZrO3", "space_group": "Pm-3m", "property": "the elastic constants, and the bulk, shear and Young's moduli, in HSE06+D3", "method": {"name": "small strains in HSE06, starting from the crystal as relaxed in HSE06+D3", "program": "dft", "run_in": "HSE06+D3", "as_run": ["The DFT code strained the relaxed crystal in HSE06+D3. Its stresses are corrected for a coarse k-mesh by runs of r²SCAN+rVV10."], "in_general": "The crystal is relaxed in HSE06, with D3 dispersion if its ground state is in HSE06+D3 or has layers, chains or molecules, and strained slightly along each independent direction, in its magnetic order. Each cell's atoms are relaxed on a coarse k-mesh, and r²SCAN's change of stress on a fine one corrects for that, except in magnetic, correlated or nearly gapless insulators. The moduli are Hill's means at 0 K. The DFT code relaxes the crystal and each strained cell's atoms, and gives the stresses. Our own scripts combine them and fit the constants."}, "notes": ["The DFT code strained the relaxed crystal in HSE06+D3. Its stresses are corrected for a coarse k-mesh by runs of r²SCAN+rVV10."], "values": {"bulk_modulus_in_HSE06+D3_in_GPa": 174, "shear_modulus_in_HSE06+D3_in_GPa": 108, "Young's_modulus_in_HSE06+D3_in_GPa": 267}, "structure": {"cell": {"a": 4.16}, "sites": [["Ba", "1a", 0, 0, 0], ["Zr", "1b", 0.5, 0.5, 0.5], ["O", "3c", 0, 0.5, 0.5]], "relaxed_in": "HSE06+D3", "starting_structure": "a measured one from the Crystallography Open Database"}, "notes_on_the_results": {"notes": ["Elastic constants in GPa (atoms relaxed under strains of about 1%): C₁₁ = 346, C₁₂ = 87.7, C₄₄ = 95.1.", "A polycrystal, by Hill's mean: bulk modulus 174 GPa, shear modulus 108 GPa, Young's modulus 267 GPa, Poisson's ratio 0.24.", "Held at the hybrid's lattice and not its own, and with its atoms relaxed, r²SCAN+rVV10 gives a bulk modulus of 186 GPa and a shear modulus of 109 GPa."]}, "run_times": {"this_calculation": ["r²SCAN+rVV10 relaxation in a fixed cell for the elastic constants, 3 runs (5 atoms, 256 k-points, 1 step): 7 to 29 s each on 4 vCPUs (Intel Xeon), summing to 48 s.", "HSE06+D3 relaxation in a fixed cell for the elastic constants, 2 runs (5 atoms, 54 k-points, 1 step): 8 to 50 s each on 16 vCPUs (Intel Xeon).", "r²SCAN+rVV10 single point for the elastic constants, 4 runs (5 atoms): from 3 s (54 k-points) to 4 s (256 k-points) on 4 vCPUs (Intel Xeon), summing to 14 s.", "Together these used 20 vCPU-minutes."]}}